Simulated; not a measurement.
{"formula": "TlAuI6", "space_group": "P-1", "property": "spin–orbit splittings at the band edges", "method": {"name": "r²SCAN with spin–orbit coupling", "program": "dft", "known_error": "In our tests on 11 semiconductors with no atom heavier than tellurium, r²SCAN's split-off energies were typically 5% under the measured ones (in Carrier and Wei, arXiv:cond-mat/0403409), while its gaps are usually too narrow, and its spin splittings have had only one test against measurement (Sakano et al., arXiv:1205.3005)."}, "notes": ["The bands, and so the gap, were made self-consistent with spin–orbit coupling, with no atom moved.", "The crystal has an inversion, which with time reversal keeps every level twofold, so no band's spins are split.", "Coordinates of k are in the reciprocal axes of the conventional cell."], "caution": "Some of these results are doubtful; see the notes after them.", "values": {"r²SCAN_gap_without_the_coupling_eV": 0.75, "r²SCAN_gap_with_the_coupling_eV": 0.65, "valence_top_at": "zone-boundary point k = (0.5, −0.5, 0)", "conduction_bottom_at": "zone-boundary point k = (0, 0.5, −0.5)", "valence_spin_splitting_meV": 0, "valence_spin_splitting_coefficient_α_eV_Å": 0, "conduction_spin_splitting_meV": 0, "conduction_spin_splitting_coefficient_α_eV_Å": 0}, "structure": {"cell": {"a": 4.772, "b": 8.829, "c": 7.876, "alpha": 91.54, "beta": 105.73, "gamma": 92.76}, "sites": [["Tl", "1a", 0, 0, 0], ["Au", "1e", 0.5, 0.5, 0], ["I", "2i", 0.2139, 0.112, 0.5906], ["I", "2i", 0.2595, 0.6294, 0.2311], ["I", "2i", 0.4156, 0.7444, 0.8093]], "relaxed_in": "r²SCAN+rVV10", "starting_structure": "a guess, made by putting other elements into another crystal's structure, and relaxing or resizing it with learned potentials"}, "ground_state": {"method": "r²SCAN+rVV10", "program": "dft", "energy_above_hull_meV_per_atom": 14, "magnetic_order": "none"}, "notes_on_the_results": {"notes": ["In so narrow a gap the coupling may have inverted the bands, which this calculation doesn't check.", "Without the coupling, neither edge is a threefold level that lies clear of the other bands, so no split-off energy is given.", "The remaining notes are on the crystal's structure and ground state.", "Learned potentials relaxed some other structures of this formula and put them higher, and DFT didn't calculate them, so one may still be lower.", "In our tests on compounds of Rh, Ir, Pd, Pt or Au with oxygen or a halogen, so narrow a gap in r²SCAN+rVV10 was typically 45 to 65% narrower than HSE06's, which may itself be too wide."]}, "run_times": {"this_property": ["r²SCAN single point (8 atoms, 30 k-points): 14 s on 4 vCPUs (Intel Xeon).", "r²SCAN single point (8 atoms, 144 k-points): 17 s on 16 vCPUs (Intel Xeon).", "r²SCAN single point with band energies, 2 runs (8 atoms, 84 k-points): 12 s (bands at 59 k-points) and 17 s (bands at 214 k-points) on 16 vCPUs (Intel Xeon).", "r²SCAN+SOC single point with band energies (8 atoms, 48 k-points, with a search for the band edges over many further k-points): 33 s on 16 vCPUs (Intel Xeon).", "Together these used 22 vCPU-minutes."]}}